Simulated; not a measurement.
{"formula": "CsTi2Br7", "space_group": "P2_1/m", "property": "refractive index and optical absorption", "method": {"name": "r²SCAN+U+rVV10 by independent particles, moved to HSE06's gap, without excitons, local fields, phonons or spin–orbit coupling", "program": "dft", "known_error": "We have no test on magnets, and in our tests on 54 other crystals with direct gaps over 1.2 eV, it missed the refractive index measured below the gap by 3% on average."}, "notes": ["In a magnet one shift for all transitions is crude, and those within an ion's own shell, which colour many such crystals, are missing.", "The onsets share the error of HSE06's gap. In our tests on 44 magnetic insulators of 3d metals, HSE06 missed the measured gap, mostly an edge of absorption, by 0.7 eV on average, and was usually too wide.", "Coordinates of k are in the reciprocal axes of the conventional cell.", "The remaining notes are on the crystal's structure and ground state.", "In our tests on five chlorides and bromides, the gap in r²SCAN with a U was up to 1.5 eV too narrow.", "r²SCAN+U+rVV10 can choose the wrong magnetic order, or give one to a crystal that really has none.", "A U can give moments to a compound with one d electron that really has none, as it does the metal SrVO₃, and VO₂, whose ions really pair."], "structure": {"cell": {"a": 6.634, "b": 12.314, "c": 7.57, "beta": 91.11}, "sites": [["Cs", "2e", 0.0693, 0.25, 0.3668], ["Ti", "4f", 0.4049, 0.1112, 0.8572], ["Br", "2e", 0.1002, 0.25, 0.8683], ["Br", "2e", 0.5585, 0.25, 0.0966], ["Br", "2e", 0.563, 0.25, 0.6322], ["Br", "4f", 0.2476, 0.0017, 0.6257], ["Br", "4f", 0.2615, 0.5012, 0.1171]], "relaxed_in": "r²SCAN+U+rVV10 (U = 1.4 eV on Ti)", "starting_structure": "a guess, made by putting other elements into another crystal's structure, and relaxing or resizing it with learned potentials"}, "values": {"refractive_index_at_long_wavelengths": 1.98, "electronic_permittivity": 3.91, "refractive_index_at_589_nm": 2.06, "refractive_index_at_589_nm_by_polarisation": {"at 30° from a": 1.96, "at 31° from c": 2.11, "along b": 2.11}, "birefringence_at_long_wavelengths": 0.111, "birefringence_at_589_nm": 0.145, "abbe_number": null, "onset_of_direct_absorption_at_1_per_μm_eV": 2.72, "onset_above_band_gap_eV": 0.02, "onset_of_direct_absorption_at_10_per_μm_eV": 3.81, "direct_absorption_at_589_nm_per_μm": 0, "efficiency_of_an_ideal_solar_cell_0.5_μm_thick_by_direct_absorption_percent": 5.4}, "ground_state": {"method": "r²SCAN+U+rVV10", "program": "dft", "energy_above_hull_meV_per_atom": 0, "magnetic_order": "antiferromagnetic"}, "notes_on_the_results": {"notes": ["Every transition is moved up by 0.83 eV, which makes the least direct gap 2.72 eV, as in HSE06. That is also its band gap, to within 0.02 eV.", "The transition across r²SCAN+U+rVV10's least direct gap, at the zone-boundary point k = (0.5, 0, 0), is weak: its Kane energy 2|p|²/m is 0.02 eV, as a mean over polarisations. The first transition at that point whose mean Kane energy is 1 eV or more lies 3.02 eV higher.", "Some polarisation reaches 1 per μm at 2.72 eV, and at 3.57 eV all of them do, a spread of 0.85 eV. The first polarisation lies along b and the last at 42° from c, 90° apart. In between, the strongest absorption falls back to 0.00 per μm, at 3.22 eV.", "Up to 10 eV, the mean ε₂, smoothed by 0.1 eV, has peaks of 3.4 at 4.9 eV, 3.6 at 5.7 eV and 3.3 at 6.6 eV.", "The mean index rises by 0.0847 from 656 to 486 nm, for an Abbe number of 12.5, which doesn't count, since the crystal absorbs at or near those wavelengths.", "Sunlight (AM1.5G) offers 4.0 mA/cm² above the band gap of 2.70 eV, of which a film 500 nm thick on a mirror, with no reflection at its front, absorbs 2.5. With only the radiative loss of a perfect absorber with that gap, a film's efficiency would be 5.4%."]}, "run_times": {"this_property": ["HSE06 single point with band energies (20 atoms, 12 k-points, bands at 6 k-points, spin-polarised): 69 s on 32 vCPUs (Intel Xeon).", "r²SCAN+U+rVV10 single point with independent-particle optics (20 atoms, 64 k-points, 210 bands, k·p interpolation between the k-points, spin-polarised): 3.8 min on 16 vCPUs (Intel Xeon).", "r²SCAN+U+rVV10 single point with independent-particle optics (20 atoms, 64 k-points, 1 k-point for the optics, 59 empty bands, spin-polarised): 3.9 min on 16 vCPUs (Intel Xeon).", "Together these used 2.7 vCPU-hours."]}}